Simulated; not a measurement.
{"formula": "Rb2Mg3ScF12", "space_group": "R-3m", "property": "band gap", "method": {"name": "HSE06, without phonons or spin–orbit coupling", "program": "dft", "known_error": "In our tests HSE06 and r²SCAN disagreed on which magnets are half-metals, as on Co₂MnSi and Co₂FeSi, and we have no test of one spin's gap against measurement."}, "notes": ["HSE06 exaggerates a metal's splitting of the spins, and can make a half-metal of one that really has no such gap, or no moments.", "The calculation keeps the crystal's symmetry, so it could miss a gap that needs orbitals or charges to order, or atoms to pair.", "The remaining notes are on the crystal's structure and ground state.", "r²SCAN can give a metal moments that are too large, or that the real one lacks, and can choose the wrong order."], "caution": "The crystal's structure or ground state is in some doubt; see the notes after the results.", "values": {"band_gap_eV": 0.0, "gap_of_one_spin_eV": 9.0, "sizes_of_the_largest_moments_within_atomic_spheres_μB": {"F": 0.16}}, "structure": {"cell": {"a": 7.286, "c": 18.214}, "sites": [["Rb", "6c", 0, 0, 0.3803], ["Mg", "9d", 0.5, 0, 0.5], ["Sc", "3a", 0, 0, 0], ["F", "18h", 0.13, 0.87, 0.1883], ["F", "18h", 0.1328, 0.8672, 0.9393]], "relaxed_in": "r²SCAN", "starting_structure": "a calculated one from the Alexandria database"}, "ground_state": {"method": "r²SCAN", "program": "dft", "energy_above_hull_meV_per_atom": 59, "band_gap_eV": 0.0, "magnetic_order": "ferromagnetic", "kind_of_order_is_decided_in_this_method": false}, "notes_on_the_results": {"notes": ["It is a half-metal in HSE06: the majority spin has a gap of 9.00 eV, with the Fermi level about 0.8 eV above the gap's lower edge.", "In r²SCAN it is a half-metal too.", "The remaining notes are on the crystal's structure and ground state.", "The magnetic order is undecided, since a rougher run with opposed spins, which are slight within the atomic spheres, ended near or below parallel spins and wasn't followed up.", "The ground state's Fermi level lies about 0.1 eV below a gap of about 7.3 eV, with 1 hole between them for every 18 atoms. The crystal's carriers and moments are those of holes in its anions' p bands. A functional without exact exchange spreads such holes too far, and so can a hybrid on the same symmetric structure. A real crystal would probably trap them, on single anions or in bonds between two, and not be a magnetic metal."]}, "run_times": {"this_property": ["HSE06 single point with band energies (18 atoms, 4×4×4 k-mesh, bands at 3 k-points, spin-polarised): 1.7 min on 16 vCPUs (Intel Xeon)."]}}